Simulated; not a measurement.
{"film": "amorphous InGaZnO₄ (cooled at 270 K/ps)", "defect": "two H in an oxygen vacancy", "series": "Pairs of H in oxygen vacancies in amorphous InGaZnO₄ (cooled at 270 K/ps), from site to site", "method": "Plane-wave PAW DFT in our DFT code, at the one k-point (¼, ¼, ¼) and at the film's own fixed lattice. r²SCAN found the structures, with the middle of a smooth cutoff at 330 eV in the searches and then at 540 eV. HSE06, DD-PBE0 and HISS are single points at those structures, at 510 eV. DD-PBE0 has 1/ε∞ = 0.279 of exact exchange, by the film's calculated ε∞, and HISS is a double range-separated hybrid. An even number of electrons was relaxed without spin, and then tested for a lower magnetic state in r²SCAN, but in the hybrids only at saddles with a narrow gap. \"HSE06, relaxed\" is no single point, but has each structure converged again in HSE06. At each charge DFT relaxed starting structures about the site, and for a full shell that stayed there a learned potential proposed more. The lowest form at the site was taken, which needn't be the lowest in the cell. Where hops were searched, it then settled, step by step, into any lower minimum that it reaches with its electrons kept, either over less than 0.2 eV or, if that minimum is no hop away, by a way no higher than its lowest hop. Values are for the settled form unless they say otherwise. At charge 0 only forms with both H on metals were searched, and others may lie lower. At +2, which was searched less widely, the pair is H₂, or one H on metal with a hydroxyl near it. A formation energy has the Fermi level at the conduction edge, counts O from ½O₂ and H from ½H₂ at rest, and has Kumagai and Oba's correction for a charge's images. A level (q/q′) is the Fermi level at which those charges tie. Levels are counted from the same method's conduction edge in the perfect cell, with its atoms at rest, so a negative one is in the gap and a positive one in the band. That edge is at Γ, from a 2×2×2 mesh. Electrons that spread over more than a quarter of the atoms are the band's, and give no value. Atoms' shares and charges, lengths and harmonic wavenumbers are r²SCAN's. A free energy adds the ideal gas and three modes for each atom that comes or goes, and no other change in the film's vibrations or edges. To see whether the glass itself had relaxed, each full shell's form was undone, with any missing O put back in the best of up to 25 holes. A form one hop away wasn't, and may include such a gain. It's the end of one of the lowest few hops, and others may end lower. In, Ga and Zn count as bonded to O within 2.65, 2.35 and 2.5 Å, and to H within 2.45, 2.2 and 2.25. A bond to O is broken or made if it passes that by 0.15 Å on both sides. Coordinates are in Å from the O, the vacant site, the H or the middle of two H.", "film's_making": "The film is modelled by 8 cubic, periodic and stoichiometric cells of 168 atoms, with no surface and no hydrogen of their own. A learned potential cooled each from a melt, at 270 K/ps from 1,900 to 700 K, at no pressure. r²SCAN relaxed the cells to zero pressure, though a cube keeps a shear stress of about 1 GPa, and aged them: it put a vacancy (neutral, and +2) or a proton at each O, or a hydride beside each metal atom, relaxed, undid that and relaxed again, and kept any form that was over 0.04 eV lower with no O–O or metal–metal bond. A wider search can still find lower ones. A sputtered or ALD film isn't made so, and its structure may differ.", "known_errors": "At 34 sites r²SCAN's search was repeated with twice the effort and another seed. Of their 60 forms, 49 kept their energy within 0.05 eV. Seven came out lower, by up to 0.4 eV (about 30% of r²SCAN's gap), and four higher, by up to 0.75. Forms in five compositions were relaxed again in cells eight times as large, in r²SCAN at the lower cutoff and with no new search. Some bare vacancies then gave their electrons to the band, and fell by 0.4 to 1.5 eV (30% of r²SCAN's gap or more), so the small cell can hold forms that a film wouldn't. They were all three neutral ones whose filled level lay within 0.3 eV of the conduction edge, three of 13 from there to 0.7, and seven of nine at +1 within 0.6, but none of 13 deeper forms. With electrons kept at the defect, 39 levels moved by 0.05 eV (root mean square; 4% of that gap), and 81 formation energies by 0.06, but 20 others, in which more than five atoms move over 0.5 Å, by 0.18 (15%). At the same structures, 16 r²SCAN levels differed in VASP by 0.04 eV, and 40 formation energies by 0.07 (root mean squares; 3 and 5% of the gap). From each method's conduction edge, 29 levels lay on average 0.57 eV higher in r²SCAN than in the RPA with G₀W₀'s edge, and 0.40 higher in HSE06 (19 and 14% of G₀W₀'s gap). DD-PBE0's and HISS's differed from the RPA's by 2 and 5% of it (root mean squares), though their gaps are 17% wider.", "lab_check": "We found no measured thermodynamic level or formation energy of this defect in an amorphous film, so those and their trends with composition are unchecked. HSE06's gap of amorphous InGaZnO₄ is 21% under measured ones, and DD-PBE0's and HISS's are 8 to 9% over.", "cell": {"atoms": "In24 Ga24 Zn24 O96", "side_Å": 13.06, "film's_density_g/cm³": 5.75}, "site": "cell 1, site 118 (In2GaZn), an O that was chosen at random, apart from its cell's others", "that_O_in_the_perfect_film": {"its_metals_(and_how_many_O_each_has)": "Ga at 1.83 Å (4 O), Zn at 2.02 Å (4 O), In at 2.14 Å (5 O), In at 2.21 Å (6 O)", "Bader_charge_e": -1.29, "electron's_potential_energy_over_the_mean_at_O_eV": -0.36, "atoms_within_3.5_Å_xyz": "O 0.00 0.00 0.00; Ga -1.00 0.44 -1.47; Zn 2.01 0.00 -0.06; In -0.68 0.97 1.78; In -0.24 -2.13 0.56; O -1.35 -1.05 2.09; O 1.94 -1.76 0.89; O 1.94 0.11 -2.02; O -0.96 2.68 0.47; O -2.71 0.64 -0.85; O -1.00 -0.89 -2.77; O 0.64 -2.69 -1.41; O 1.20 1.03 2.70; O -0.76 1.71 -2.80; O -2.10 -2.67 -0.39; O 3.00 1.61 0.47"}, "cell's_gap_eV": {"r²SCAN": 1.52, "HSE06": 2.63, "DD-PBE0": 3.61, "HISS": 3.57, "HSE06, relaxed": 2.67}, "calculated_static_permittivity_in_the_correction": 12.3, "charges": [{"charge": "+2", "starting_structures": "31, of which 1 went to another place or bonding", "hydrogen_is": "one H on metal and a hydroxyl", "hydrogen": [{"nearest_O_Å": 2.46, "its_metals": "Ga at 1.65 Å (4 O), In at 2.19 Å (4 O), In at 2.28 Å (5 O)", "other_H_Å": 2.865, "Bader_charge_e": -0.49}, {"nearest_O_Å": 0.975, "next_O_Å": 1.99, "between_those_O_Å": 2.84, "nearest_O's_metals": "Ga at 2.01 Å (4 O), Zn at 2.09 Å (5 O), In at 2.23 Å (5 O)", "other_H_Å": 2.865, "Bader_charge_e": 0.61}], "from_the_chosen_site_Å": 1.55, "film's_change": {"furthest_move": "O by 0.55 Å", "move_over_0.5_Å": "1 O", "bonds_broken": "1 Zn–O", "bonds_made": "1 Ga–O and 2 Zn–O"}, "atoms_within_3.5_Å_xyz": "O -0.97 0.64 -0.63; H 1.42 0.08 0.15; H -1.42 -0.08 -0.15; Ga 0.90 0.51 -1.35; O 0.22 -0.93 2.13; In 0.78 1.12 1.98; In 1.30 -2.13 0.71; O -0.56 -2.57 -0.27; O 0.55 -0.77 -2.65; O 0.59 2.71 0.59; In -1.53 2.59 0.30; O 0.48 1.87 -2.53; O -3.02 -0.53 0.95; Zn -1.76 1.42 -2.40; O -1.81 1.74 2.19; O 3.00 0.36 -1.72; Zn -2.58 -2.30 0.35", "H's_wavenumbers_cm⁻¹": [3548, 1536, 970, 796, 766, 715], "formation_energy_eV": {"r²SCAN": 3.21, "HSE06": 3.5, "DD-PBE0": 4.37, "HISS": 4.54, "HSE06, relaxed": 3.54}, "of_which_the_images'_correction_in_r²SCAN_eV": 0.46, "to_add_for_a_free_energy_eV": {"for its O, against 0.2 bar of O₂": {"100 °C": -0.41}, "for its H, against 0.05 bar of H₂": {"100 °C": 0.75}, "note": "Those two gases can't be in equilibrium together. In H₂, water sets a far lower potential for O, which wasn't calculated."}}, {"charge": "+1", "starting_structures": "2, of which 2 gave electrons to the conduction band", "no_form": "r²SCAN found none here, and the hybrids weren't tried."}, {"charge": "0", "starting_structures": "39", "hydrogen_is": "two H on metals", "hydrogen": [{"nearest_O_Å": 2.602, "its_metals": "Ga at 1.64 Å (3 O), In at 2.22 Å (4 O), In at 2.38 Å (5 O)", "other_H_Å": 5.169, "Bader_charge_e": -0.48}, {"nearest_O_Å": 2.739, "its_metals": "In at 1.79 Å (5 O)", "other_H_Å": 5.169, "Bader_charge_e": -0.42}], "from_the_chosen_site_Å": 2.47, "film's_change": {"furthest_move": "In by 0.82 Å", "move_over_0.5_Å": "1 In, 1 Zn and 1 O", "bonds_broken": "1 In–O, 1 Ga–O and 1 Zn–O", "bonds_made": "2 In–O and 1 Zn–O"}, "atoms_within_3.5_Å_xyz": "In -0.58 1.08 -0.71; O -1.15 -0.98 -0.49; O 1.19 1.39 0.26; H 0.04 0.06 -2.58; H -0.04 -0.06 2.58; O -1.45 2.00 0.95; In 0.30 1.66 2.27; In -0.09 -2.21 -1.89; Ga -2.22 -1.75 0.85; O 2.04 -1.69 -1.54; O -0.89 2.60 -2.13; O -1.14 -2.53 2.12", "H's_wavenumbers_cm⁻¹": [1536, 1532, 883, 709, 629, 526], "formation_energy_eV": {"r²SCAN": 4.48, "HSE06": 4.46, "DD-PBE0": 4.51, "HISS": 4.82, "HSE06, relaxed": 4.46}, "a_lower_form_one_hop_away": {"hop": "from two H on metals to one H on metal and a hydroxyl", "barrier_in_r²SCAN_eV": 1.29, "formation_energy_eV": {"r²SCAN": 4.16, "HSE06": 4.02, "DD-PBE0": 4.09, "HISS": 4.47, "HSE06, relaxed": 4.02}}, "formation_energy_at_the_chosen_site,_before_it_settles_eV": {"r²SCAN": 5.0, "HSE06": 5.04, "DD-PBE0": 5.12, "HISS": 5.55, "HSE06, relaxed": 5.05}, "to_add_for_a_free_energy_eV": {"for its O, against 0.2 bar of O₂": {"100 °C": -0.41}, "for its H, against 0.05 bar of H₂": {"100 °C": 0.59}, "note": "Those two gases can't be in equilibrium together. In H₂, water sets a far lower potential for O, which wasn't calculated."}}], "level_(+2/0)_from_the_conduction_edge_eV": {"r²SCAN": 0.64, "HSE06": 0.48, "DD-PBE0": 0.07, "HISS": 0.14, "HSE06, relaxed": 0.46}, "that_level_with_the_lower_forms_one_hop_away_eV": {"r²SCAN": 0.47, "HSE06": 0.26, "DD-PBE0": -0.14, "HISS": -0.03, "HSE06, relaxed": 0.24}, "stable_charge_at_the_conduction_edge,_before_any_hop": {"r²SCAN": "+2", "HSE06": "+2", "DD-PBE0": "+2", "HISS": "+2", "HSE06, relaxed": "+2"}, "those_methods_agree_on_it": true, "formation_energy_of_this_site's_vacancy_with_no_H,_before_any_settling_elsewhere,_by_charge_eV": {"+2": {"r²SCAN": 4.02, "HSE06": 4.37, "DD-PBE0": 5.28, "HISS": 5.6, "HSE06, relaxed": 4.4}, "0": {"r²SCAN": 4.2, "HSE06": 3.98, "DD-PBE0": 4.06, "HISS": 4.48, "HSE06, relaxed": 3.97}}, "energy_of_filling_it_from_H₂,_for_each_H,_with_electrons_at_the_conduction_edge_eV": {"from charge 0 to 0": {"r²SCAN": 0.4, "HSE06": 0.53, "DD-PBE0": 0.53, "HISS": 0.54, "HSE06, relaxed": 0.54}, "from charge +2 to 0": {"r²SCAN": 0.49, "HSE06": 0.34, "DD-PBE0": -0.08, "HISS": -0.03, "HSE06, relaxed": 0.32}}, "notes": ["At charge 0, it settled outside the places or the bonding that were searched, and the values are for where it went.", "In DD-PBE0 and HISS, the other charge is the stable one after that hop."], "note_on_the_runs": "A run of rough relaxations has up to four, with the time of all and the steps of the longest.", "run_times": ["rough r²SCAN relaxations of a search, in our DFT code, 31 runs (168 to 169 atoms): 43 to 920 s each on 8 vCPUs (AMD EPYC, Intel Xeon).", "relaxations with a learned potential, and not DFT, 2 runs (169 atoms): 3 to 6 s each on one shared H100.", "r²SCAN relaxation and single point, in our DFT code, 5 runs (168 to 169 atoms): 239 to 327 s each on 8 vCPUs (AMD EPYC).", "single points in HSE06, DD-PBE0, HISS, with the search for lower states, in our DFT code, 4 runs (168 to 169 atoms): 38 to 45 s each on one H200.", "HSE06 relaxation and single point, in our DFT code, 4 runs (168 to 169 atoms): 23 to 30 s each on one H200.", "r²SCAN force constants by finite differences, in our DFT code, 3 runs (168 to 169 atoms): 225 to 618 s each on 8 vCPUs (AMD EPYC).", "the molecule O₂ in each method, in our DFT code (2 atoms): 69 s on one H200.", "the molecule H₂ in each method, in our DFT code (2 atoms): 52 s on one H200.", "r²SCAN relaxation and single point, in our DFT code (168 atoms): 14 s on one H100.", "single points in r²SCAN, HSE06, DD-PBE0, HISS, with the search for lower states, in our DFT code (168 atoms): 129 s on one H100.", "single points in HSE06, with the search for lower states, in our DFT code (168 atoms): 36 s on one H200."]}